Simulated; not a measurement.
{"material": "amorphous Hf₅₉Al₂₉Y₁₂ oxide", "family": "amorphous high-κ oxides", "design": {"base": "Hf", "second": "Y", "second_percent": 12, "third": "Al", "third_percent": 29, "fourth": null, "fourth_percent": 0, "nitrogen": 0}, "nominal_atomic_percent": {"Al": 10.38, "Hf": 21.11, "O": 64.22, "Y": 4.29}, "method": "One cell of this glass, which learned potentials quenched from the melt and DFT then relaxed. One cell's values scatter about the glass's. Springs kept the hot anions from pairing. So fast a quench leaves more disorder than a real glass has, and the composition may really crystallise or unmix. VASP then calculated the cells in r²SCAN+rVV10 at one k-point, without spin. A cell counts as relaxed if no force is over 0.15 eV/Å. A learned potential proposes how the ions follow a strain or a field, and directions in which it slides are pinned. That can leave one cell's modulus a fifth too high. The moduli are Voigt's averages, an upper bound. Neighbours are counted within 1.32 times the cation's usual distance to its three nearest anions, and their means are over the cations. The mean bond length averages each kind of bond's median. The formation energy is from the elements' crystals and molecules, whose runs had their own cutoff and k-meshes, with no correction. The electrons' responses are plain r²SCAN's. The spectrum is of independent electrons on a finer mesh, with the empty bands raised by HSE06's shift. Tauc's line is fitted where α is 30,000 to 200,000 per cm, and no gap is given where it ends well below the cells' lowest transitions. The index is at 633 nm, from ε∞ in a finite field, with that spectrum's dispersion.", "check_against_measurements": {"summary": "Against measurements on dense films and bulk glasses of oxides and oxynitrides, this method's mean error, and its root-mean-square error in a change, were: density 1% low and 5% (45 cases); Young's modulus 18% low and 21% (29 cases); index 1% high and 3% (34 cases); dielectric constant κ 3% low and 37% (76 cases); Tauc gap 13% low and 23% (31 cases, and 1 with no value). Over amorphous materials of all sorts, they were 1% high and 2% for 50 bond lengths, and 1% high and 13% for 53 coordination numbers. No formation energy or thermal conductivity was compared.", "properties": {"density": {"bar": "met", "least_change_taken_as_resolved": "12%"}, "Young's modulus": {"bar": "missed, with an error in a change of 21% (23% among films), against a bar of 11% and 64% for predicting no change", "least_change_taken_as_resolved": "26%"}, "refractive index": {"bar": "missed, with an error in a change of 4.1% among films, against a bar of 3.5% and 19% for predicting no change", "least_change_taken_as_resolved": "7%"}, "dielectric constant κ": {"bar": "missed, with an error in a change of 37% (45% among films), against a bar of 15% and 90% for predicting no change", "least_change_taken_as_resolved": "57%"}, "Tauc gap": {"bar": "missed, with an error in a change of 23%, against a bar of 9% and 39% for predicting no change", "least_change_taken_as_resolved": "26%"}, "mean bond length": {"bar": "missed, with an error in a change of 2.7% among films, against a bar of 2% and 22% for predicting no change", "least_change_taken_as_resolved": "4%"}, "mean coordination number": {"bar": "missed, with an error in a change of 13% (15% among films), against a bar of 10% and 69% for predicting no change", "least_change_taken_as_resolved": "17%"}}}, "atoms_in_the_cell": {"Al": 11, "Hf": 21, "O": 66, "Y": 5}, "density_g_per_cm3": 7.136, "youngs_modulus_gpa": 128.346, "mean_coordination": 5.73, "mean_bond_length_angstrom": 2.059, "formation_energy_ev_per_atom": -3.611, "bulk_modulus_gpa": 127.283, "shear_modulus_gpa": 48.18, "failures": [], "structure_from_the_learned_potential": {"cubic_cell_side_angstrom": 10.9, "positions_angstrom": {"Al": [[3.4, 7.962, 5.395], [7.77, 2.583, 4.597], [7.659, 2.651, 7.255], [5.532, 3.98, 9.107], [8.586, 8.471, 10.086], [0.849, 2.476, 2.653], [10.612, 1.109, 5.394], [8.524, 7.649, 7.386], [9.197, 10.541, 7.937], [6.041, 2.131, 0.187], [5.218, 0.811, 6.126]], "Hf": [[8.403, 4.574, 9.87], [7.264, 4.208, 1.949], [2.818, 5.443, 10.659], [5.398, 9.39, 3.676], [4.57, 2.239, 2.762], [4.682, 10.266, 0.697], [8.288, 10.093, 5.1], [0.221, 3.776, 8.054], [2.496, 2.305, 10.744], [3.473, 6.211, 7.758], [2.447, 0.214, 3.882], [0.32, 6.982, 9.116], [2.229, 1.628, 7.135], [3.804, 9.231, 8.668], [8.986, 8.896, 2.132], [0.884, 9.544, 7.188], [4.323, 6.044, 3.059], [1.517, 5.12, 4.943], [6.541, 0.149, 9.075], [9.22, 5.232, 5.262], [0.705, 8.057, 3.689]], "O": [[10.322, 8.333, 10.281], [10.38, 2.929, 1.66], [8.304, 10.083, 9.46], [7.786, 8.158, 0.703], [4.08, 1.514, 4.722], [9.993, 5.403, 8.848], [2.54, 10.628, 7.982], [4.048, 6.925, 9.552], [1.042, 4.02, 3.43], [0.038, 4.998, 6.353], [3.863, 3.862, 9.921], [1.783, 5.381, 8.587], [5.499, 9.327, 9.879], [8.834, 1.142, 4.71], [7.758, 2.859, 0.319], [6.425, 2.3, 5.981], [10.638, 6.162, 4.096], [5.139, 8.639, 1.766], [4.861, 4.827, 7.659], [8.667, 3.42, 6.047], [5.452, 3.373, 1.319], [3.023, 9.716, 10.621], [10.039, 10.545, 6.282], [2.293, 3.53, 6.088], [0.127, 2.21, 6.741], [1.641, 9.634, 2.712], [1.058, 6.363, 0.061], [1.525, 0.219, 5.762], [6.404, 5.061, 10.334], [8.818, 5.199, 0.901], [6.472, 0.397, 0.279], [4.185, 4.142, 3.669], [10.814, 10.531, 8.669], [10.59, 7.706, 1.953], [4.202, 1.429, 0.491], [4.158, 1.925, 7.164], [8.156, 6.573, 6.089], [6.238, 5.883, 2.309], [7.428, 9.2, 3.427], [1.698, 2.553, 8.858], [9.851, 9.092, 4.084], [5.232, 10.579, 7.642], [3.237, 6.011, 5.723], [2.531, 1.851, 2.467], [1.832, 3.935, 0.741], [8.349, 4.197, 3.703], [7.252, 3.942, 8.313], [1.581, 8.248, 5.563], [5.866, 2.128, 9.328], [6.265, 10.624, 5.128], [10.302, 7.968, 7.52], [4.522, 0.083, 2.666], [9.753, 3.005, 9.353], [3.646, 9.662, 4.774], [9.729, 10.447, 1.24], [1.886, 8.146, 8.443], [2.248, 6.596, 3.442], [8.037, 9.304, 6.958], [6.601, 2.45, 3.268], [1.014, 1.017, 0.231], [7.958, 7.235, 9.014], [8.036, 1.04, 7.843], [4.108, 8.027, 7.046], [4.842, 7.525, 4.328], [3.91, 6.23, 1.162], [0.519, 1.222, 3.823]], "Y": [[4.453, 3.653, 5.838], [5.868, 7.067, 0.195], [10.878, 5.26, 1.756], [9.698, 1.563, 0.201], [0.87, 9.728, 0.432]]}}, "structure_relaxed_by_dft": {"cubic_cell_side_angstrom": 10.887, "positions_angstrom": {"Al": [[3.4, 7.959, 5.394], [7.776, 2.592, 4.593], [7.656, 2.651, 7.254], [5.524, 3.977, 9.096], [8.575, 8.455, 10.087], [0.842, 2.47, 2.613], [10.608, 1.098, 5.372], [8.501, 7.636, 7.376], [9.188, 10.533, 7.932], [6.03, 2.121, 0.186], [5.21, 0.817, 6.127]], "Hf": [[8.395, 4.565, 9.857], [7.266, 4.196, 1.943], [2.813, 5.437, 10.648], [5.391, 9.385, 3.682], [4.571, 2.252, 2.77], [4.68, 10.25, 0.704], [8.278, 10.088, 5.103], [0.221, 3.763, 8.036], [2.497, 2.3, 10.732], [3.461, 6.214, 7.75], [2.447, 0.225, 3.861], [0.319, 6.965, 9.096], [2.218, 1.62, 7.119], [3.802, 9.227, 8.657], [8.97, 8.886, 2.145], [0.877, 9.527, 7.17], [4.322, 6.044, 3.057], [1.513, 5.108, 4.929], [6.54, 0.142, 9.074], [9.212, 5.235, 5.25], [0.712, 8.051, 3.677]], "O": [[10.306, 8.311, 10.259], [10.345, 2.927, 1.64], [8.306, 10.073, 9.465], [7.774, 8.151, 0.715], [4.072, 1.511, 4.721], [9.976, 5.392, 8.825], [2.534, 10.609, 7.95], [4.044, 6.915, 9.545], [1.026, 4.003, 3.42], [0.036, 4.989, 6.341], [3.861, 3.847, 9.921], [1.778, 5.367, 8.582], [5.497, 9.316, 9.873], [8.834, 1.144, 4.693], [7.744, 2.85, 0.315], [6.427, 2.3, 5.978], [10.627, 6.165, 4.086], [5.128, 8.622, 1.781], [4.843, 4.821, 7.657], [8.666, 3.423, 6.048], [5.445, 3.36, 1.316], [3.022, 9.706, 10.602], [10.024, 10.533, 6.277], [2.285, 3.528, 6.08], [0.129, 2.202, 6.722], [1.657, 9.624, 2.697], [1.062, 6.37, 0.059], [1.506, 0.214, 5.74], [6.392, 5.048, 10.333], [8.802, 5.203, 0.894], [6.473, 0.393, 0.291], [4.176, 4.144, 3.674], [10.808, 10.515, 8.658], [10.58, 7.703, 1.945], [4.2, 1.413, 0.472], [4.148, 1.928, 7.161], [8.127, 6.571, 6.067], [6.233, 5.861, 2.323], [7.418, 9.191, 3.437], [1.693, 2.54, 8.848], [9.854, 9.09, 4.087], [5.224, 10.575, 7.639], [3.227, 6.011, 5.716], [2.537, 1.865, 2.453], [1.82, 3.927, 0.741], [8.361, 4.19, 3.696], [7.239, 3.95, 8.299], [1.579, 8.224, 5.557], [5.867, 2.126, 9.312], [6.258, 10.619, 5.133], [10.282, 7.95, 7.499], [4.516, 0.088, 2.67], [9.736, 2.992, 9.333], [3.635, 9.659, 4.776], [9.714, 10.428, 1.239], [1.888, 8.124, 8.422], [2.243, 6.586, 3.425], [8.024, 9.301, 6.967], [6.6, 2.46, 3.27], [1.013, 1.017, 0.259], [7.939, 7.231, 9.007], [8.031, 1.042, 7.843], [4.102, 8.024, 7.039], [4.835, 7.522, 4.332], [3.912, 6.218, 1.161], [0.526, 1.222, 3.797]], "Y": [[4.453, 3.657, 5.839], [5.858, 7.061, 0.192], [10.861, 5.269, 1.755], [9.671, 1.538, 0.188], [0.872, 9.697, 0.434]]}}, "run_times": ["melt and quench on the learned potential PET-MAD-S 1.6 (with VASP's single points, to correct its pressure), 6 runs (98 to 103 atoms): 4,266 to 5,385 s each on 4 vCPUs (Intel Xeon).", "r²SCAN+rVV10 relaxation in VASP, 6 runs (98 to 103 atoms): 304 to 621 s each on 16 vCPUs (AMD EPYC, Intel Xeon).", "r²SCAN response to a field in VASP, 4 runs (98 to 103 atoms): 903 to 1,719 s each on 16 vCPUs (AMD EPYC, Intel Xeon).", "r²SCAN+rVV10 force constants in VASP, 4 runs (98 to 103 atoms): 616 to 1,649 s each on 16 vCPUs (AMD EPYC, Intel Xeon).", "r²SCAN+rVV10 elastic constants in VASP, 6 runs (98 to 103 atoms): 710 to 1,176 s each on 16 vCPUs (AMD EPYC, Intel Xeon).", "HSE06 levels in VASP, 4 runs (98 to 103 atoms): 168 to 284 s each on 16 vCPUs (AMD EPYC, Intel Xeon).", "r²SCAN optical spectrum in VASP, 4 runs (98 to 103 atoms): 676 to 1,128 s each on 16 vCPUs (AMD EPYC, Intel Xeon)."]}